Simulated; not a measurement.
{"formula": "HfTiCuAu", "space_group": "P4mm", "property": "electric field gradients and quadrupole couplings", "method": {"name": "r²SCAN", "program": "dft", "known_error": "These runs use's own PAW data, which differ from the ground state's."}, "notes": ["The gradients are for atoms at rest. Vzz is the tensor's principal value of largest size. A coupling is the size of eQVzz/h, for the isotope's tabulated quadrupole moment Q (Stone, IAEA, INDC(NDS)-0833, 2021).", "Spin–orbit coupling is left out, which can move the gradients at and beside Hf and Au. In our tests it moved some heavy elements' by next to nothing, and Bi's in Bi₂Se₃ by over half."], "caution": "Some of these results are doubtful; see the notes after them.", "values": {"sites": {"Hf": {"Vzz_1e21_V_per_m2": 10.4, "asymmetry": 0.0, "isotope": "177Hf", "quadrupole_coupling_size_MHz": 848, "highest_NQR_line_MHz": 182}, "Ti": {"Vzz_1e21_V_per_m2": 2.38, "asymmetry": 0.0, "isotope": "49Ti", "quadrupole_coupling_size_MHz": 14.2, "highest_NQR_line_MHz": 3.04}, "Cu": {"Vzz_1e21_V_per_m2": -1.97, "asymmetry": 0.0, "isotope": "63Cu", "quadrupole_coupling_size_MHz": 10.5, "highest_NQR_line_MHz": 5.24}, "Au": {"Vzz_1e21_V_per_m2": -16.5, "asymmetry": 0.0, "Vzz_axis": "along c (towards a neighbouring Hf)", "isotope": "197Au", "quadrupole_coupling_size_MHz": 218, "highest_NQR_line_MHz": 109}}}, "structure": {"cell": {"a": 3.299, "c": 6.146}, "sites": [["Hf", "1a", 0, 0, 0], ["Ti", "1b", 0.5, 0.5, 0.2922], ["Cu", "1b", 0.5, 0.5, 0.7603], ["Au", "1a", 0, 0, 0.5266]], "relaxed_in": "r²SCAN", "starting_structure": "a calculated one from the Alexandria database"}, "ground_state": {"method": "r²SCAN", "program": "dft", "energy_above_hull_meV_per_atom": 42, "magnetic_order": "none"}, "notes_on_the_results": {"notes": ["By Löwdin's projections in the DFT code, Au's d orbitals hold 9.58 electrons, and dxy + dx²−y² − (dxz + dyz)/2 − dz² is +0.05, with z along the axis of Vzz. These counts move charge from anions to cations, so they compare only between sites with like neighbours, and to about 0.03 electron. A positive imbalance makes Vzz more positive, but uneven p orbitals, which aren't counted, often outweigh it.", "The gradient at Au is less sure than the known error says. Those of linear gold(I) were 11 to 38% too small, and those of square-planar gold(III) up to 1.9 mm/s off, most of all where the measured one is near zero.", "At Hf, Ti and Cu, a coarser mesh of k-points may change the gradient by up to a quarter, or by 0.04 × 10²¹ V/m² where it is small."]}, "run_times": {"this_property": ["r²SCAN single point with electric field gradients (4 atoms, 14,976 k-points): 2.8 min on 4 vCPUs (Intel Xeon).", "r²SCAN single point with electric field gradients on a coarser k-mesh as a check (4 atoms, 5,832 k-points): 74 s on 4 vCPUs (Intel Xeon).", "r²SCAN single point (4 atoms, 3,150 k-points): 80 s on 4 vCPUs (Intel Xeon).", "Together these used 21 vCPU-minutes."]}}